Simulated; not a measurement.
{"formula": "C17H15BrO", "space_group": "C2", "property": "refractive index and optical absorption", "method": {"name": "r²SCAN+rVV10 by independent particles, moved to HSE06's gap, without excitons, local fields, phonons or spin–orbit coupling", "program": "dft", "known_error": "In our tests on three crystals of molecules or rare-gas atoms the refractive index was 6 to 9% too high, partly because their relaxed cells are denser than the measured ones."}, "notes": ["Local fields, which are strong in a molecule or a molecular ion, would lower the index most along its bonds, and can halve the birefringence, though they hardly changed a carbonate's.", "The onsets rest on HSE06's gap, which is too narrow in such crystals, and leave out excitons, which lower a real edge and so take back much of that error, or reverse it. In our two tests, that gap lay 0.3 and 0.4 eV above the measured edge of absorption.", "Coordinates of k are in the reciprocal axes of the conventional cell.", "The remaining notes are on the crystal's structure and ground state.", "In a crystal of molecules, the gap in r²SCAN+rVV10 was typically 35 to 45% narrower than by G₀W₀ in our tests."], "structure": {"cell": {"a": 18.609, "b": 5.952, "c": 11.969, "beta": 94.5}, "sites": [["C", "4c", 0.0073, 0, 0.1642], ["C", "4c", 0.0546, 0.7824, 0.1721], ["C", "4c", 0.0536, 0.7886, 0.3852], ["C", "4c", 0.0609, 0.1044, 0.2505], ["C", "4c", 0.0931, 0.8766, 0.2858], ["C", "4c", 0.0958, 0.5528, 0.014], ["C", "4c", 0.1, 0.753, 0.0751], ["C", "4c", 0.1351, 0.5224, 0.921], ["C", "4c", 0.146, 0.9216, 0.0415], ["C", "4c", 0.1728, 0.8601, 0.3128], ["C", "4c", 0.1804, 0.6921, 0.8882], ["C", "4c", 0.18, 0.3294, 0.6305], ["C", "4c", 0.1861, 0.8912, 0.9494], ["C", "4c", 0.2094, 0.0319, 0.3733], ["C", "4c", 0.2111, 0.6696, 0.2843], ["C", "4c", 0.2168, 0.518, 0.5979], ["C", "4c", 0.2152, 0.1534, 0.6876], ["H", "4c", 0.0003, 0.0864, 0.0838], ["H", "4c", -0.0049, 0.8015, 0.369], ["H", "4c", 0.0244, 0.6295, 0.1851], ["H", "4c", 0.0457, 0.9751, 0.8045], ["H", "4c", 0.0674, 0.6124, 0.3991], ["H", "4c", 0.0612, 0.4199, 0.0407], ["H", "4c", 0.0698, 0.8851, 0.4605], ["H", "4c", 0.1308, 0.3658, 0.8746], ["H", "4c", 0.1515, 0.0785, 0.0878], ["H", "4c", 0.1802, 0.1792, 0.3975], ["H", "4c", 0.1831, 0.5323, 0.2403], ["H", "4c", 0.1889, 0.6526, 0.5514], ["H", "4c", 0.1854, 0.0062, 0.7105], ["H", "4c", 0.2119, 0.6666, 0.8168], ["H", "4c", 0.2221, 0.0234, 0.9261], ["O", "4c", 0.0776, 0.2956, 0.273], ["Br", "4c", 0.0783, 0.3125, 0.5996]], "relaxed_in": "r²SCAN+rVV10", "starting_structure": "a measured one from the Crystallography Open Database"}, "values": {"refractive_index_at_long_wavelengths": 1.77, "electronic_permittivity": 3.13, "refractive_index_at_589_nm": 1.81, "refractive_index_at_589_nm_by_polarisation": {"perpendicular to the ab plane": 1.73, "along b": 1.83, "along a": 1.86}, "birefringence_at_long_wavelengths": 0.119, "birefringence_at_589_nm": 0.132, "abbe_number": 27, "onset_of_direct_absorption_at_1_per_μm_eV": 4.83, "onset_above_band_gap_eV": 0.02, "onset_of_direct_absorption_at_10_per_μm_eV": 5.16, "direct_absorption_at_589_nm_per_μm": 0, "efficiency_of_an_ideal_solar_cell_0.5_μm_thick_by_direct_absorption_percent": 0.0}, "ground_state": {"method": "r²SCAN+rVV10", "program": "dft", "energy_above_hull_meV_per_atom": 193, "magnetic_order": "none"}, "notes_on_the_results": {"notes": ["Every transition is moved up by 0.92 eV, which makes the least direct gap 4.82 eV, as in HSE06. That is also its band gap, to within 0.02 eV.", "The transition across r²SCAN+rVV10's least direct gap, at the zone-boundary point k = (0, 0, 0.5), is weak: its Kane energy 2|p|²/m is 0.30 eV, as a mean over polarisations. The first transition at that point whose mean Kane energy is 1 eV or more lies 0.61 eV higher.", "The polarisations' onsets lie close together: their spread, from where one reaches 1 per μm to where all do, is 0.06 eV.", "Up to 12 eV, the mean ε₂, smoothed by 0.1 eV, has a peak of 6.4 at 6.1 eV.", "The remaining notes are on the crystal's structure and ground state.", "Its volume ends 5% smaller than in the measured structure from which it began. The calculation leaves out thermal and zero-point expansion."]}, "run_times": {"this_property": ["HSE06 single point with band energies (68 atoms, 12 k-points, bands at 6 k-points): 40 s on 32 vCPUs (Intel Xeon).", "r²SCAN+rVV10 single point with independent-particle optics (68 atoms, 30 k-points, 258 bands, k·p interpolation between the k-points): 1.8 min on 16 vCPUs (Intel Xeon).", "r²SCAN+rVV10 single point with independent-particle optics (68 atoms, 30 k-points, 1 k-point for the optics, 102 empty bands): 75 s on 16 vCPUs (Intel Xeon).", "Together these used 70 vCPU-minutes."]}}